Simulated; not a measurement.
{"formula": "Cr2ZnC", "space_group": "P6_3/mmc", "property": "magnetocrystalline anisotropy and orbital moments", "method": {"name": "r²SCAN with spin–orbit coupling, in the projected form, by second variation, summed by tetrahedra, without the spins' canting", "program": "dft", "known_error": "On 20 ferromagnetic metals in our tests, given their measured structures and orders, it had the measured easy direction for 16 and the anisotropy constant within a factor of two for 10, but another order can reverse its sign. r²SCAN has no unique form for spins that can tilt. On 60 random magnets with small cells, in the DFT code but with smearing, older PAW data and coarser k-meshes, the spin–orbit part in its multicollinear form, which we trust less, differed from the projected form's by a median of 21%, and had the other sign for 6."}, "notes": ["The anisotropy is for 0 K, and includes the dipolar energy. We haven't tested the orbital moments against measurements.", "The remaining notes are on the crystal's structure and ground state.", "r²SCAN puts the magnetic metals Cr, Fe and Co too low in energy beside many of their compounds, so one that has been made can seem unstable, most of all where that element is among its competing phases.", "r²SCAN can give a metal moments that are too large, or that the real one lacks, and can choose the wrong order."], "caution": "The crystal's structure or ground state is in some doubt; see the notes after the results.", "structure": {"cell": {"a": 2.847, "c": 12.877}, "sites": [["Cr", "4f", "1/3", "2/3", 0.5851], ["Zn", "2c", "1/3", "2/3", 0.25], ["C", "2a", 0, 0, 0]], "relaxed_in": "r²SCAN", "starting_structure": "a calculated one from the Open Quantum Materials Database"}, "values": {"anisotropy_constant_MJ_per_m3": 0.13, "anisotropy_energy_meV_per_magnetic_atom": 0.018, "easy_axis": "a", "hard_axis": "[120]", "direction_is_clear_of_the_k_point_error": true, "orbital_moments_μB": {"spins along a": {"Cr": -0.013}, "spins along c": {"Cr": -0.005}}}, "ground_state": {"method": "r²SCAN", "program": "dft", "energy_above_hull_meV_per_atom": 73, "magnetic_order": "antiferromagnetic"}, "notes_on_the_results": {"notes": ["In the calculated order, spins are opposed in 2/3 of the Cr–Cr pairs at 2.74 Å and in 2/3 at 2.85 Å. The real crystal's pattern can be another.", "Spin–orbit coupling is added to the collinear state by second variation. In r²SCAN the spin moments within atomic spheres are Cr ±1.46, C ±0.12 μB.", "The easiest direction is a. Spins along c cost 0.0178 meV per magnetic atom more, and along [120], the hardest, 0.0427. The barrier between the first two is K = 0.126 MJ/m³, to within about 0.008 from the k-points and how they are summed. The order has less symmetry than the crystal, and this is for the domain whose spins are reversed by the shortest step along [110] and kept by that along a.", "In meV per magnetic atom, the energy along c less that along a is made of +0.0108 from spin–orbit coupling in second variation with smearing, +0.0012 from removing the smearing and +0.0058 from the dipolar fields between the atoms (without a sample's shape). Half the change in each element's spin–orbit energy is Cr +0.0105, Zn +0.0005, C −0.0005. That splits what two elements cause together equally between them, and would add up to the first part if second order were exact.", "Orbital moments are means over a site's atoms, projected on orthogonalised (Löwdin) atomic orbitals, in second variation, and positive where parallel to the atom's spin.", "The dipolar part is summed over the spin density of the run without spin–orbit coupling. It leaves out each atom's field on itself, taking an atom to be all the points that lie nearest to it. With touching spheres as the atoms, it would be +0.0018 meV per magnetic atom, in place of +0.0058.", "In its projected form, r²SCAN sees the spin density only along the direction that is being tested, so a tilt of the spins away from that direction has no exchange field. Symmetry lets the spins cant when they lie along some of these directions. The projected form leaves out the energy of that canting, which can exceed the whole anisotropy, and reverse its sign.", "The finest k-mesh has 2,352 points. The directions' energies are summed on it by tetrahedra, which have no smearing but converge more slowly with the k-mesh. The density, the spin and orbital moments and the elements' shares have a Gaussian smearing of 0.1 eV. The PAW data and the cutoff, of 528 eV, are the defaults of the DFT code.", "The remaining notes are on the crystal's structure and ground state.", "In its magnetic order, a distortion strains the crystal by up to 0.5% and shifts atoms by up to 0.05 Å, which is averaged out in the structure that is given."]}, "run_times": {"this_property": ["r²SCAN single point (16 atoms, 294 k-points, spin-polarised): 19 s on 8 vCPUs (Intel Xeon).", "NumPy and SciPy, dipolar sum over the spin density: 4 s on 8 vCPUs (Intel Xeon).", "r²SCAN single point with force-theorem magnetic anisotropy, continued from the converged state (16 atoms, 294 k-points, 2,352-point k-mesh for the non-self-consistent bands, spin-polarised): 9.4 min on 8 vCPUs (Intel Xeon).", "Together these used 78 vCPU-minutes."]}}